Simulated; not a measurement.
{"formula": "ScAl2F9", "space_group": "P-3m1", "property": "surface energy and band edges", "of": {"face": "(0 0 0 1)", "termination": "half a plane of F, with Al at 1.00 Å beneath it as cut"}, "method": {"name": "r²SCAN on a slab, with HSE06 for the band edges that are marked so", "program": "dft", "known_error": "In our tests on ten faces, ionisation energies were on average 0.4 eV off in HSE06 and 0.8 in r²SCAN, and up to 1.1 and 1.7 too low (MgO), and seven faces' affinities 0.3 and 0.4 eV off on average, and up to 0.9 and 1.2; the surface energy is untested."}, "notes": ["The band edges are the crystal's own, and leave out the face's states in the gap.", "The cut leaves half of one plane on each side, and a face that ends in a whole plane can have very different values.", "The cut breaks 12.5 Al–F (1.82 Å) bonds per nm², for the two new faces together.", "The slab is bare and stoichiometric. A learned potential (PET-OMat) chose its cut and starting positions, from which r²SCAN relaxed it, with its middle held. A reconstruction may have been missed.", "The remaining notes are on the crystal's structure and ground state.", "The gap of a halide in r²SCAN is typically 25 to 35% too narrow, by our tests."], "caution": "Some of these results are doubtful; see the notes after them.", "values": {"surface_energy_J_per_m2": 0.95, "ionisation_energy_eV": 11.69, "electron_affinity_eV": 4.24, "ionisation_energy_hse06_eV": 12.85, "electron_affinity_hse06_eV": 3.54, "gap_at_face_eV": 5.68, "filled_surface_states_above_valence_top_eV": 1.14, "empty_surface_states_below_conduction_bottom_eV": 0.63, "tensile_surface_stress_averaged_over_directions_N_per_m": -0.2, "outer_atoms_move_out_from_slab_middle_A": {"F": {"least": -1.86, "greatest": 0.34}}}, "structure": {"cell": {"a": 5.269, "c": 6.531}, "sites": [["Sc", "1a", 0, 0, 0], ["Al", "2d", "1/3", "2/3", 0.3471], ["F", "3f", 0.5, 0, 0.5], ["F", "6i", 0.1749, 0.8251, 0.1843]], "relaxed_in": "r²SCAN", "starting_structure": "a calculated one, made by putting other elements into a structure from the Materials Project or the Crystallography Open Database and relaxing it with the learned potential PET-OMat", "slab": {"atoms": 72, "thickness_A": 19.6, "surface_cell": {"a": 5.27, "b": 9.13, "gamma": 90.0}}}, "ground_state": {"method": "r²SCAN", "program": "dft", "energy_above_hull_meV_per_atom": 15, "magnetic_order": "none"}, "notes_on_the_results": {"notes": ["Relaxing moves F atoms by up to 2.2 Å, so the values are of a face that has rearranged, and may no longer end as it was cut.", "The gap is wider than any in our tests, so the band edges may be off by more than in those.", "The surface stress isn't converged with thickness: a thinner slab gives 0.2 N/m."]}, "run_times": {"this_property": ["The learned potential PET-OMat, first guess at the structure, which DFT may not use (12 atoms): 10 s on 4 vCPUs (AMD EPYC).", "The learned potential PET-OMat, screening and relaxations of candidate slabs, 3 runs (at most 128 atoms): from 1.9 min (1 face) to 22 min (12 faces) on 16 vCPUs (AMD EPYC), summing to 27 min.", "r²SCAN relaxation in a fixed cell, 6 runs (cell with vacuum): from 27 s (72 atoms, 4 k-points, 5 steps) to 60 s (120 atoms, 8 k-points, 7 steps) on 16 vCPUs (AMD EPYC), summing to 4.3 min.", "r²SCAN single point, 11 runs: from 10 s (72 atoms, 3 k-points, cell with vacuum) to 2.5 min (60 atoms, 121 k-points, cell with vacuum) on 16 vCPUs (AMD EPYC), summing to 6.7 min.", "r²SCAN single point, 5 runs: from 12 s (12 atoms, 112 k-points) to 39 s (48 atoms, 6 k-points, cell with vacuum) on 4 vCPUs (AMD EPYC), summing to 1.7 min.", "r²SCAN single point with band energies, 3 runs (cell with vacuum): from 51 s (72 atoms, 12 k-points, bands at 18 k-points) to 85 s (120 atoms, 6 k-points, bands at 17 k-points) on 16 vCPUs (AMD EPYC), summing to 3.4 min.", "r²SCAN single point with band energies, 2 runs (12 atoms, bands at 1 k-point): 6 s (36 k-points) and 7 s (4×4×4 k-mesh) on 4 vCPUs (AMD EPYC).", "HSE06 single point with band energies (12 atoms, 36 k-points, bands at 2 k-points): 11 s on 16 vCPUs (AMD EPYC).", "HSE06 single point, 3 runs (cell with vacuum): from 45 s (72 atoms, 3 k-points) to 2.5 min (72 atoms, 4 k-points) on 16 vCPUs (AMD EPYC), summing to 4.3 min.", "Together these used 12 vCPU-hours.", "These runs were for 4 cuts of its faces together."]}}